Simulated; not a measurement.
{"formula": "Rb2Bi2PaS6", "space_group": "C2/m", "property": "refractive index and optical absorption", "method": {"name": "r²SCAN+rVV10 by independent particles, moved to HSE06's gap, without excitons, local fields, phonons or spin–orbit coupling", "program": "dft", "known_error": "In our test on PbTe, whose gap spin–orbit coupling nearly closes, this method falsely made it a solar cell of 28% efficiency."}, "notes": ["Spin–orbit coupling, which is left out, splits a partly filled f shell, and may change the gap and this spectrum markedly.", "The onsets share the error of HSE06's gap. We have no test on such magnets, and in our tests on four magnetic dioxides of actinides HSE06 missed the measured gap by 0.3 eV on average.", "Coordinates of k are in the reciprocal axes of the conventional cell.", "The remaining notes are on the crystal's structure and ground state.", "Few compounds of Pa have been made, so a missing competing phase is likelier than usual.", "A partly filled 5f shell has several states in r²SCAN, and a calculation can end in one that is up to 0.1 eV per atom above the lowest, with another gap and another ranking of the magnetic orders.", "r²SCAN puts the filled 5f levels of protactinium too high and the empty ones too low, so the real gap may be much wider than r²SCAN's.", "The ground state's two gaps alone don't show whether spin–orbit coupling has inverted the bands.", "With spin–orbit coupling a gap in r²SCAN+rVV10 is usually too narrow, unless the bands are inverted, so it needn't be nearer the real one than the gap without.", "r²SCAN+rVV10 can choose the wrong magnetic order, or give one to a crystal that really has none."], "caution": "Some of these results are doubtful; see the notes after them.", "values": {"refractive_index_at_long_wavelengths": 2.36, "electronic_permittivity": 5.56, "refractive_index_at_589_nm": 2.51, "refractive_index_at_589_nm_by_polarisation": {"perpendicular to the ab plane": 2.28, "along a": 2.62, "along b": 2.63}, "birefringence_at_long_wavelengths": 0.245, "birefringence_at_589_nm": 0.351, "abbe_number": null, "onset_of_direct_absorption_at_1_per_μm_eV": 2.24, "onset_above_band_gap_eV": 0.19, "onset_of_direct_absorption_at_10_per_μm_eV": 4.42, "direct_absorption_at_589_nm_per_μm": 0, "efficiency_of_an_ideal_solar_cell_0.5_μm_thick_by_direct_absorption_percent": 12.1}, "structure": {"cell": {"a": 7.082, "b": 12.25, "c": 8.138, "beta": 107.43}, "sites": [["Rb", "4g", 0, 0.1704, 0], ["Bi", "4h", 0, 0.3328, 0.5], ["Pa", "2c", 0, 0, 0.5], ["S", "4i", 0.2548, 0, 0.3045], ["S", "8j", 0.2288, 0.1633, 0.6951]], "relaxed_in": "r²SCAN+rVV10", "starting_structure": "a calculated one from the Alexandria database"}, "ground_state": {"method": "r²SCAN+rVV10", "program": "dft", "energy_above_hull_meV_per_atom": 28, "magnetic_order": "ferromagnetic", "kind_of_order_is_decided_in_this_method": false}, "notes_on_the_results": {"notes": ["Spin–orbit coupling takes much of r²SCAN+rVV10's gap, so this spectrum, which lacks it, may be far from the real one.", "Every transition is moved up by 1.30 eV, which makes the least direct gap 2.12 eV, as in HSE06. The band gap in HSE06 is 2.05 eV, and without a phonon or the flip of a spin nothing is absorbed between the two.", "The transition across r²SCAN+rVV10's least direct gap, at the zone-boundary point k = (0.5, 0.5, 0), is forbidden or nearly so: its Kane energy 2|p|²/m is under 0.01 eV. The first transition at that point whose mean Kane energy is 1 eV or more lies 2.47 eV higher.", "Some polarisation reaches 1 per μm at 2.21 eV, and at 2.92 eV all of them do, a spread of 0.71 eV. The first polarisation lies along b and the last nearly perpendicular to the ab plane, 90° apart. In between, the strongest absorption falls back to 1.0 per μm, at 2.58 eV.", "Up to 9 eV, the mean ε₂, smoothed by 0.1 eV, has peaks of 0.37 at 2.4 eV and 15 at 5.1 eV.", "The mean index rises by 0.0441 from 656 to 486 nm, for an Abbe number of 34.4, which doesn't count, since the crystal absorbs at or near those wavelengths.", "Sunlight (AM1.5G) offers 13.6 mA/cm² above the band gap of 2.05 eV, of which a film 500 nm thick on a mirror, with no reflection at its front, absorbs 7.6 by direct transitions. With only the radiative loss of a perfect absorber with that gap, a film's efficiency would be 12.1%. That is as uncertain as the absorption near the edge.", "The shift exceeds the gap that it corrects, so the strength of the absorption near the edge is uncertain. Where that absorption is strong, the index is uncertain too, even at long wavelengths. In a magnet one shift for all transitions is crude, and those within an ion's own shell, which colour many such crystals, are missing. With Bi and Pa, spin–orbit coupling could lower the edge by anything from almost nothing to about 1.2 eV, and no value from this spectrum is corrected for that. If p, d or f levels of Bi and Pa form a band edge, spin–orbit coupling mixes them, which can brighten a weak or forbidden transition, though not one that parity forbids, and can shrink the spread between polarisations. r²SCAN+rVV10 misplaces the f levels of Pa, so the transitions from or to them are unreliable.", "The remaining notes are on the crystal's structure and ground state.", "The ground state's moments on protactinium are the spins alone, without the orbital moments that spin–orbit coupling brings. The real moments on protactinium, and their order, may be quite different, or they may vanish.", "The magnetic order is undecided, since the lowest states are too close to rank with confidence. The spins lie 7.1 Å or more apart and hardly couple, so they would be paramagnetic at all but the lowest temperatures."]}, "run_times": {"this_property": ["HSE06 single point with band energies, 2 runs (11 atoms, 3×3×3 k-mesh, bands at 8 k-points, spin-polarised): 2.7 to 5.7 min each on 16 vCPUs.", "PBEsol+U single point, 2 runs (11 atoms, 8 k-points, spin-polarised): 13 to 23 s each on 4 vCPUs (Intel Xeon).", "PBEsol+U search for the lowest filling of the orbitals (11 atoms, 8 k-points, spin-polarised, light settings): 22 s on 4 vCPUs (Intel Xeon).", "r²SCAN+rVV10 single point with independent-particle optics, 2 runs (11 atoms, 108 k-points, spin-polarised): 51 s (1 k-point for the optics, 30 empty bands) and 7.4 min (72 empty bands, k·p interpolation between the k-points) on 16 vCPUs (Intel Xeon).", "Together these used 4.5 vCPU-hours."]}}